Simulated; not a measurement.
{"formula": "Mg6InBi", "space_group": "P4/mmm", "property": "relaxed structure and formation energy", "method": {"name": "r²SCAN", "program": "our DFT code", "known_error": "On alloys and other crystals with few anions or none in our tests, it missed measured formation enthalpies by 0.05 eV per atom and volumes by 1.5% on average. Its competing phases and elements may have used any of our builds. Put on one zero, their energies agreed within 0.13 meV per atom in nine of ten, but about one magnetic run in fifty ended in another state."}, "notes": ["A learned potential took the relaxation's first steps, and DFT finished it. No distortion of lower symmetry was looked for, except any that an order of spins or orbitals brings, so the crystal may be unstable against one.", "The values with spin–orbit coupling rest on a further run, with no atom moved. All the others leave it out. In our tests on six compounds, our DFT code and VASP differed by 0.01 eV per atom on average in the coupling's effect on the formation energy.", "The hull is built from a list of measured and predicted phases of these elements, in the same method. Most of those were relaxed by a learned potential and then loosely by DFT, which in a few left the potential's cell as it was.", "Without spin–orbit coupling, which lowers free atoms of Tl, Pb, Bi and Po, the cohesive energy is too high.", "The states at the Fermi level are averaged over about 0.1 eV.", "A label such as Mg1 counts that element's sites, in the structure's order.", "The formation energy is relative to hcp Mg, tetragonal In and rhombohedral Bi.", "Our list of phases has no other structure of this formula, so none was compared."], "values": {"formation_energy_eV_per_atom": -0.118, "energy_above_hull_meV_per_atom": 39, "cohesive_energy_eV_per_atom": 1.99, "band_gap_eV": 0.0, "states_at_fermi_level_per_eV_per_atom": 0.38, "unenhanced_sommerfeld_coefficient_mJ_per_K2_per_mol_of_atoms": 0.9, "density_g_per_cm3": 4.24, "volume_Å3_per_atom": 22.97, "magnetic_order": "none", "formation_energy_with_spin_orbit_eV_per_atom": -0.107, "band_gap_with_spin_orbit_eV": 0.0, "states_at_fermi_level_with_spin_orbit_per_eV_per_atom": 0.39, "dimensions_of_bonding": 3, "is_polar": false, "nearest_neighbours_Å": {"Mg–In": 3.11, "Mg–Mg": 3.11, "Mg–Bi": 3.18}, "neighbours": {"Mg1": "8 Mg at 3.11 Å and 4 In at 3.18 Å [cuboctahedron]", "Mg2": "4 Bi at 3.18 Å and 8 Mg at 3.28 Å", "Mg3": "8 Mg (2 at 3.11, 4 at 3.18 and 2 at 3.28 Å), 2 In at 3.11 Å and 2 Bi at 3.28 Å [cuboctahedron]", "In": "12 Mg (8 at 3.11 and 4 at 3.18 Å) [cuboctahedron]", "Bi": "12 Mg (4 at 3.18 and 8 at 3.28 Å) [cuboctahedron]"}, "lowest_mixture_of_other_formulas": [{"formula": "Mg3In", "space_group": "Pm-3m", "share_of_atoms": 0.5, "formation_energy_eV_per_atom": -0.111, "structure_is_from": "the Materials Project"}, {"formula": "Mg3Bi2", "space_group": "Ia-3", "share_of_atoms": 0.312, "formation_energy_eV_per_atom": -0.324, "structure_is_from": "the Materials Project"}, {"formula": "Mg", "share_of_atoms": 0.188}], "energy_above_that_mixture_meV_per_atom": 39}, "structure": {"cell": {"a": 4.498, "c": 9.083}, "sites": [["Mg", "1a", 0, 0, 0], ["Mg", "1b", 0, 0, 0.5], ["Mg", "4i", 0, 0.5, 0.2369], ["In", "1c", 0.5, 0.5, 0], ["Bi", "1d", 0.5, 0.5, 0.5]], "relaxed_in": "r²SCAN", "before_relaxation": {"source": "a calculated one from the Alexandria database", "space_group": "P4/mmm", "cell": {"a": 4.527, "c": 9.216}, "sites": [["Mg", "1a", 0, 0, 0], ["Mg", "1b", 0, 0, 0.5], ["Mg", "4i", 0, 0.5, 0.2397], ["In", "1c", 0.5, 0.5, 0], ["Bi", "1d", 0.5, 0.5, 0.5]]}}, "notes_on_the_results": {"notes": ["The relaxed crystal is itself among the listed phases, one from Alexandria.", "No moments survive from a start with parallel spins."]}, "run_times": {"relaxation_and_ground_state": ["The learned potential PET-MAD, first guess at the structure, which DFT may not use (8 atoms): 12 s on 4 vCPUs (AMD EPYC).", "Our DFT code, r²SCAN single point, 4 runs (8 atoms): from 7 s (192 k-points, light settings) to 11 s (192 k-points, spin-polarised, light settings) on 4 vCPUs (AMD EPYC), summing to 39 s.", "Our DFT code, r²SCAN relaxation (8 atoms, 192 k-points, 4 steps): 13 s on 4 vCPUs (AMD EPYC).", "Our DFT code, r²SCAN single point with band energies (8 atoms, 216 k-points, bands at 126 k-points): 15 s on 4 vCPUs (AMD EPYC).", "Our DFT code, r²SCAN single point with density of states (8 atoms, 128 k-points, 1,024-point k-mesh for the density of states): 13 s on 4 vCPUs (AMD EPYC).", "Our DFT code, r²SCAN+SOC single point with density of states (8 atoms, 128 k-points, 1,024-point k-mesh for the density of states): 18 s on 16 vCPUs (AMD EPYC).", "Together these used 11 vCPU-minutes."]}}